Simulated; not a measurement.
{"formula": "CrMn6SnN2", "space_group": "P4/mmm", "property": "Mössbauer parameters", "of": {"nucleus": "119Sn"}, "method": {"name": "r²SCAN", "program": "dft", "known_error": "In our tests its isomer shifts missed 27 measured ones by 0.12 mm/s on average, and its splittings were typically a quarter off, and too large for tin(II)."}, "notes": ["The parameters are for atoms at rest. Velocities are for the γ ray of 23.87 keV. The splitting has the sign of eQVzz, for the excited level's tabulated quadrupole moment Q of −132 mb (Stone, IAEA, INDC(NDS)-0833, 2021).", "The hyperfine field rests on the calculated magnetic order, leaves out its orbital and dipolar parts, and isn't given as a value. At Sb in Pd₂MnSb it was 15% too large (Phys. Rev. C 13, OSTI 7362589).", "The isomer shift is against CaSnO₃ or SnO₂, from the density at the nucleus by a straight line that is fitted to the measured shifts of 27 sites. How well it ranks similar crystals hasn't been tested.", "Spin–orbit coupling is left out, which can move the gradients at and beside Sn. In our tests it moved some heavy elements' by next to nothing, and Bi's in Bi₂Se₃ by over half.", "The gradients are those of the magnetic state, whose order, uneven filling of the orbitals or slight distortion can give a site a gradient or an asymmetry that the structure's symmetry forbids.", "The remaining notes are on the crystal's structure and ground state.", "r²SCAN can give a metal moments that are too large, or that the real one lacks, and can choose the wrong order.", "r²SCAN's large moments on Mn made several metals' volumes over 5% too large in our tests."], "caution": "The crystal's structure or ground state is in some doubt; see the notes after the results.", "values": {"sites": {"Sn": {"isomer_shift_mm_per_s": 1.75, "quadrupole_splitting_mm_per_s": 0.52, "Vzz_1e21_V_per_m2": -5.97, "asymmetry": 0.59, "Vzz_axis": "at right angles to c", "contact_hyperfine_field_T": null}}}, "structure": {"cell": {"a": 4.074, "c": 7.934}, "sites": [["Cr", "1a", 0, 0, 0], ["Mn", "1b", 0, 0, 0.5], ["Mn", "1c", 0.5, 0.5, 0], ["Mn", "4i", 0, 0.5, 0.243], ["Sn", "1d", 0.5, 0.5, 0.5], ["N", "2g", 0, 0, 0.2498]], "relaxed_in": "r²SCAN", "starting_structure": "a calculated one, made by putting other elements into a structure from the Materials Project or the Crystallography Open Database and relaxing it with the learned potential PET-OMat"}, "ground_state": {"method": "r²SCAN", "program": "dft", "energy_above_hull_meV_per_atom": 37, "magnetic_order": "ferrimagnetic"}, "notes_on_the_results": {"notes": ["At Sn the calculation gives a contact hyperfine field of +51.4 T, counted as positive along the crystal's net spin moment.", "By Löwdin's projections, Sn's valence shell holds 1.57 s and 3.55 p electrons, of which the p orbital along the axis of Vzz holds 1.21 electrons, and the two across it 1.17 each on average. These counts move charge from anions to cations, so they compare only between sites with like neighbours, and to about 0.03 electron. In our tests an imbalance of under 0.2 electron followed the gradient poorly. In a few test crystals an s electron was worth about +3.6 mm/s of shift, and a p electron −0.4.", "The remaining notes are on the crystal's structure and ground state.", "In its magnetic order, a distortion strains the crystal by up to 1.4% and shifts atoms by up to 0.06 Å, which is averaged out in the structure that is given."]}, "run_times": {"this_property": ["r²SCAN single point with electric field gradients, 2 runs (10 atoms, spin-polarised): 71 s (1,452 k-points) and 1.9 min (2,940 k-points) on 16 vCPUs (AMD EPYC).", "r²SCAN single point (10 atoms, 648 k-points, spin-polarised): 43 s on 16 vCPUs (AMD EPYC).", "Together these used 61 vCPU-minutes."]}}